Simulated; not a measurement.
{"subject": "Diffusion of one Ta adatom on bare AlN(10-10)", "series": ["Adatoms on bare AlN(10-10), in which the adatom changes", "Ta adatoms on bare faces of compounds and semiconductors, in which the substrate changes"], "substrate": "The cell has Al₄₈N₄₈ and one adatom, in 10.56 × 9.95 Å at 118°, and is 24.4 Å high. The slab was cut from the bulk crystal, with 4 bilayers and a bare, relaxed back. The lowest 2 are held. Its lattice constants are r²SCAN+rVV10's. The clean slab was relaxed in each semilocal method, also from one random shake, which found nothing lower by over 0.02 eV.", "method": {"r²SCAN+rVV10": "Plane-wave PAW in the DFT code, with a cutoff of 510 eV (the middle of a smooth one), 2 × 2 k-points centred on Γ, Gaussian smearing of 0.01 eV extrapolated to zero, and a dipole correction. Spin is collinear, with a free moment. Each site and saddle is converged to 0.03 eV/Å on DFT's own forces, and each saddle's DFT curvature along its path is negative or nearly zero, unless a doubt says otherwise. Forces had an SCF tolerance of 1e-6 eV an atom, which is looser than the default. Each energy had the default, and the program's search for lower electronic states.", "rev-vdW-DF2": "Converged in the same way in the same cell, with a cutoff of 510 eV. Its points began at r²SCAN+rVV10's, and it had no search of its own for other sites or paths.", "PBEsol": "Converged in the same way in the same cell, with a cutoff of 510 eV. r²SCAN+rVV10's points didn't give its barriers, so it had a search of its own, from those paths.", "HSE06+D3(BJ)": "Single points on r²SCAN+rVV10's structures, at 510 eV, with the search for lower electronic states. D3 has its published weights, under which its coefficients can jump along a path, so the barriers are HSE06's without it. Only each route's highest saddle was repeated.", "search": "The learned potential PET-MAD-S v1.6.0 and then PET-OMat-S v1.0.0, corrected to this case's 79 r²SCAN+rVV10 points, proposed the structures. From 14 unlike places it found 6 sites and traced 19 paths between sites. Exchange with the surface's atoms isn't covered. Every energy here is DFT's, but which sites a saddle joins, and the stability of each point in other directions, rest on that corrected potential. Further rounds let routes stop at minima beneath the surface that lie above the lowest site, but DFT converged no lower route, so the sites and routes are the earlier rounds'.", "left_out": "The energies have no zero-point or thermal part, and no spin–orbit coupling. The cell is neutral, and the surface has no defects but those named."}, "known_errors": ["Against 87 measured barriers on flat faces, mostly of metals, r²SCAN+rVV10's median error is 26% (0.08 eV), more often too high than too low, which misses our mark of 20%. Between cases that share an adatom or a substrate and differ by over 0.1 eV, it has the right order in 169 of 186 pairs, with a mean error of 47% of the mean difference. The measurements have errors too, and those of different laboratories sometimes differ severalfold. Only 9 of them aren't on metals (Ge(001), Si(001), TiO2(110), graphene), and there the median error is 31% (0.09 eV), or 26% in PBEsol.", "Against 26 measured adsorption energies of metal atoms, nearly all on metals, r²SCAN+rVV10's median error is 26% (0.53 eV; always guessing the measured median gives 15%), and it binds too strongly in 21. That misses our mark of 10%.", "A harder search from other starts, begun on another potential, was made for 19 random cases of this sort (4 slower ones, on the less symmetric faces above all, had not ended, and may do worse). It changed 1 of 18 barriers by over 0.03 eV (+0.12 eV), and 3 more had a value in only one of the searches. Rearranged structures are only met by chance, and it met one over 0.1 eV below the usual search's lowest in 4 of those cases. In one its lowest site was 0.1 eV (3%) lower.", "Thicker or wider slabs of this sort weren't tried with an adatom."], "meanings": "An adsorption energy is from the clean slab and the free atom, and is negative where the atom binds. A barrier for hopping is the highest saddle on the lowest route that was found from the adatom's lowest site to a copy of it, less that site's energy. A structure counts as rearranged, and not as a site, if an atom of the slab has left its place, or if the adatom lies over 2 Å below where it would touch the slab from above (by covalent radii).", "doubts": ["Some of these results are doubtful; see the notes after them."], "energies_eV": {"barrier for hopping, in the easiest direction": {"r²SCAN+rVV10": 0.705, "rev-vdW-DF2": 0.82, "PBEsol": 0.981, "HSE06": 0.692}, "barrier for hopping, in any other direction": {"r²SCAN+rVV10": 2.976, "rev-vdW-DF2": 3.269, "PBEsol": 3.515, "HSE06": 3.017}, "adsorption energy": {"r²SCAN+rVV10": -4.665, "rev-vdW-DF2": -4.809, "PBEsol": -5.323, "HSE06+D3(BJ)": -4.633}, "adsorption energy in the rearranged structure": {"r²SCAN+rVV10": -5.094}}, "agreement_between_methods": ["The barrier for hopping spans 0.289 eV among these 4 methods, or 36% of their mean size.", "The adsorption energy spans 0.690 eV among these 4 methods, or 14% of their mean size.", "They agree on the sign of each energy that more than one of them gives."], "rates_per_second": {"about": "At 25, 100, 250 and 400 °C, for crossing one copy of that saddle from the site that its barrier counts from, by transition-state theory with no tunnelling or recrossing. Every method takes r²SCAN+rVV10's prefactors, which treat the adatom alone, on a held slab, as a quantum harmonic oscillator. The prefactors haven't been checked against measurements, and an error of 0.1 eV in a barrier changes a rate 49-fold at 25 °C and 5.6-fold at 400 °C.", "hopping, in the easiest direction": {"prefactor": "5.2e12, 5.1e12, 5.1e12, 5.1e12 (from vibrations of 3.7, 4.3 and 6.3 THz at the site, and 2.8 and 7.1 THz across the saddle)", "r²SCAN+rVV10": "6.2e0, 1.5e3, 8.2e5, 2.7e7", "rev-vdW-DF2": "7.1e-2, 4.3e1, 6.4e4, 3.7e6", "PBEsol": "1.3e-4, 2.9e-1, 1.8e3, 2.3e5", "HSE06": "1.0e1, 2.3e3, 1.1e6, 3.4e7", "fastest_over_slowest": "7.7e4, 8.0e3, 6.1e2, 1.5e2"}, "hopping, in any other direction": {"prefactor": "1.6e13, 1.6e13, 1.6e13, 1.6e13 (from vibrations of 3.7, 4.3 and 6.3 THz at the site, and 2.4 and 2.8 THz across the saddle)", "r²SCAN+rVV10": "8.1e-38, 1.0e-27, 3.3e-16, 8.1e-10", "rev-vdW-DF2": "9.0e-43, 1.1e-31, 5.0e-19, 5.2e-12", "PBEsol": "6.3e-47, 5.4e-35, 2.1e-21, 7.5e-14", "HSE06": "1.6e-38, 2.9e-28, 1.3e-16, 4.0e-10", "fastest_over_slowest": "1.3e9, 1.9e7, 1.6e5, 1.1e4"}}, "routes_in_r²SCAN+rVV10": {"barrier for hopping, in the easiest direction": "The route runs along [1-210]. On the corrected potential the route has 4 moves, of 0.2, 0.2, 1.4 and 1.4 Å, and advances by (-2.7, -1.5) Å. A move of under 0.3 Å is the surface's own rearrangement, such as a dimer's flip.", "barrier for hopping, in any other direction": "The route runs across [1-210]. On the corrected potential the route has 4 moves, of 0.2, 3.8, 1.1 and 0.2 Å, and advances by (2.3, -4.4) Å. A move of under 0.3 Å is the surface's own rearrangement, such as a dimer's flip."}, "sites_and_saddles_in_r²SCAN+rVV10": {"lowest site": {"nearest_neighbours_A": "1 N at 1.90, 1 N at 2.13, 1 Al at 2.59, 1 Al at 2.67, 1 Al at 2.71", "height_over_the_clean_slab's_outermost_atom_A": 1.43, "most_displaced_atom_of_the_slab": "Al, by 0.94 Å, with its neighbours 1 N at 1.91, 1 N at 1.94, 1 N at 2.25, 1 Al at 2.66, 1 Ta at 2.71 Å", "adatom's_Bader_charge_e": 0.5, "adatom's_Hirshfeld_moment_muB": 0.73, "cell's_moment_muB": 1.0, "highest_filled_and_lowest_empty_level_at_the_sampled_k_points_from_the_vacuum_eV": {"r²SCAN+rVV10": [-3.8, -2.92], "HSE06+D3(BJ)": [-3.97, -2.64]}, "atoms_around_the_adatom_A": "Ta 0.00 0.00 0.00; N 0.76 1.19 -1.27; N -1.63 -0.29 -1.34; Al -0.75 -2.09 -1.33; Al -0.73 0.95 -2.38; Al 2.10 -1.25 -1.17; N 0.80 -1.93 -2.38; Al 2.02 2.29 -2.14; N -1.60 2.62 -2.32; Al -3.33 -0.61 -2.13; N -0.40 0.36 -4.10; N 3.51 -0.43 -2.23"}, "saddle of the hop in the easiest direction": {"energy_over_the_lowest_site_eV": 0.705, "nearest_neighbours_A": "1 N at 1.81", "height_over_the_clean_slab's_outermost_atom_A": 1.72, "most_displaced_atom_of_the_slab": "Al, by 1.04 Å, with its neighbours 1 N at 1.91, 1 N at 1.92, 1 N at 2.09, 1 Al at 2.62, 1 Al at 2.64, 1 Ta at 2.70 Å", "adatom's_Bader_charge_e": 0.29, "adatom's_Hirshfeld_moment_muB": 2.12, "cell's_moment_muB": 3.0, "highest_filled_and_lowest_empty_level_at_the_sampled_k_points_from_the_vacuum_eV": {"r²SCAN+rVV10": [-3.62, -2.91], "HSE06+D3(BJ)": [-3.62, -2.55]}, "adatom's_rough_share_of_the_motion_along_the_path": 0.86, "atoms_around_the_adatom_A": "Ta 0.00 0.00 0.00; N -0.01 0.76 -1.64; Al 1.34 -1.81 -1.48; Al -1.62 0.42 -2.55; N -2.61 -0.85 -1.72; Al 1.19 1.90 -2.51; Al -1.73 -2.40 -1.84; N -0.08 -2.40 -2.61; N 2.66 -0.92 -2.56; N 2.81 2.05 -1.72; Al 3.62 0.47 -1.89; N -2.45 2.12 -2.57; Al -1.46 3.49 -1.71"}, "saddle of the hop in another direction": {"energy_over_the_lowest_site_eV": 2.976, "nearest_neighbours_A": "1 Al at 2.58, 1 Al at 2.61", "height_over_the_clean_slab's_outermost_atom_A": 1.85, "most_displaced_atom_of_the_slab": "Al, by 0.14 Å", "adatom's_Bader_charge_e": -0.08, "adatom's_Hirshfeld_moment_muB": 2.51, "cell's_moment_muB": 3.0, "highest_filled_and_lowest_empty_level_at_the_sampled_k_points_from_the_vacuum_eV": {"r²SCAN+rVV10": [-4.64, -3.44], "HSE06+D3(BJ)": [-4.77, -3.18]}, "adatom's_rough_share_of_the_motion_along_the_path": 0.91, "atoms_around_the_adatom_A": "Ta 0.00 0.00 0.00; Al 1.33 1.02 -1.96; Al -1.58 -0.54 -2.00; N 0.20 -0.37 -2.61; N -2.33 1.07 -1.86; N 0.40 2.54 -1.86; Al 1.10 -2.05 -2.60; Al -1.23 2.31 -2.63; N 0.00 -3.30 -1.84; N 2.75 -1.84 -1.85; N 2.99 1.09 -2.73; N -2.57 -1.88 -2.73"}, "other site 1": {"energy_over_the_lowest_site_eV": 0.029, "nearest_neighbours_A": "1 N at 2.02, 1 N at 2.03, 2 Al at 2.58, 1 Al at 2.67", "height_over_the_clean_slab's_outermost_atom_A": 1.47, "most_displaced_atom_of_the_slab": "Al, by 0.44 Å", "adatom's_Bader_charge_e": 0.38, "adatom's_Hirshfeld_moment_muB": 0.82, "cell's_moment_muB": 1.0, "highest_filled_and_lowest_empty_level_at_the_sampled_k_points_from_the_vacuum_eV": {"r²SCAN+rVV10": [-3.77, -2.92]}, "atoms_around_the_adatom_A": "Ta 0.00 0.00 0.00; N 1.03 1.05 -1.38; N -1.46 -0.28 -1.38; Al 2.08 -0.75 -1.33; Al -0.54 -2.14 -1.34; Al -0.50 0.93 -2.45; N 0.99 -1.87 -2.40; N -1.38 2.58 -2.37; Al 2.25 2.28 -2.19; Al -3.15 -0.60 -2.19; N -0.20 0.36 -4.17"}, "other site 2": {"energy_over_the_lowest_site_eV": 0.045, "nearest_neighbours_A": "1 N at 1.95, 1 N at 1.96, 1 Al at 2.61, 2 Al at 2.73", "height_over_the_clean_slab's_outermost_atom_A": 1.3, "most_displaced_atom_of_the_slab": "Al, by 0.98 Å, with its neighbours 1 N at 1.92, 1 N at 1.94, 1 N at 2.24, 1 Al at 2.67, 1 Al at 2.73, 1 Ta at 2.73 Å", "adatom's_Bader_charge_e": 1.09, "adatom's_Hirshfeld_moment_muB": 0.86, "cell's_moment_muB": 1.0, "highest_filled_and_lowest_empty_level_at_the_sampled_k_points_from_the_vacuum_eV": {"r²SCAN+rVV10": [-3.93, -3.08]}, "atoms_around_the_adatom_A": "Ta 0.00 0.00 0.00; N -1.60 0.04 -1.13; N 0.86 1.35 -1.13; Al -0.63 1.18 -2.24; Al 2.28 -1.11 -1.02; Al -0.34 -2.51 -1.02; N 0.97 -1.81 -2.23; Al 2.14 2.41 -1.99; Al -3.19 -0.44 -1.99; N -1.52 2.85 -2.19; N -0.28 0.53 -3.94; Al 0.62 -1.17 -3.91"}, "other site 3": {"energy_over_the_lowest_site_eV": 0.411, "nearest_neighbours_A": "1 N at 1.96, 1 N at 2.10, 1 Al at 2.50", "height_over_the_clean_slab's_outermost_atom_A": 1.36, "most_displaced_atom_of_the_slab": "Al, by 0.38 Å", "adatom's_Bader_charge_e": 0.75, "adatom's_Hirshfeld_moment_muB": 1.23, "cell's_moment_muB": 1.0, "highest_filled_and_lowest_empty_level_at_the_sampled_k_points_from_the_vacuum_eV": {"r²SCAN+rVV10": [-4.19, -3.27]}, "atoms_around_the_adatom_A": "Ta 0.00 0.00 0.00; N -0.85 -1.15 -1.34; N 1.65 0.19 -1.28; Al 0.15 0.08 -2.49; N -0.73 1.69 -2.32; Al -2.33 1.55 -1.24; Al 0.02 -2.87 -1.31; Al 2.59 -1.43 -1.41; Al 0.25 2.98 -1.36; Al -2.61 -1.43 -2.12; Al 2.87 1.49 -2.09; N 1.60 -2.71 -2.26; N -3.45 0.24 -2.14; N 0.45 -0.54 -4.14"}, "rearranged structure": {"energy_over_the_lowest_site_eV": -0.429, "nearest_neighbours_A": "3 N at 1.95", "height_over_the_clean_slab's_outermost_atom_A": 0.08, "most_displaced_atom_of_the_slab": "Al, by 3.12 Å, with its neighbours 1 N at 1.98, 1 Al at 2.98, 1 Al at 3.11, 1 Ta at 3.11 Å", "adatom's_Bader_charge_e": 1.77, "adatom's_Hirshfeld_moment_muB": 0.33, "cell's_moment_muB": 1.0, "highest_filled_and_lowest_empty_level_at_the_sampled_k_points_from_the_vacuum_eV": {"r²SCAN+rVV10": [-4.25, -3.44]}, "atoms_around_the_adatom_A": "Ta 0.00 0.00 0.00; N -0.91 1.71 -0.16; N -1.17 -1.29 -0.88; N 1.72 0.26 -0.88; N 1.43 -2.67 -0.09; Al -0.19 -2.97 -0.85; Al 2.58 -1.49 -0.85; Al -1.23 2.29 1.71; Al -1.39 -0.67 -2.74; Al 1.33 0.79 -2.74; Al 0.20 3.01 -0.96; Al -2.62 1.51 -0.96; Al -2.88 -1.33 -0.20; Al 2.70 1.65 -0.20; N -3.63 0.27 -0.10; N 1.80 3.17 -0.10; N 0.25 -0.47 -3.61; N 0.45 2.46 -2.75; N -2.29 0.99 -2.75"}}, "in_the_other_searches": {"PBEsol": {"lowest site": {"nearest_neighbours_A": "2 N at 1.94, 1 Al at 2.60, 2 Al at 2.73", "size_of_the_adatom's_moment_muB": 0.78}, "saddle of the easiest hop": {"nearest_neighbours_A": "1 N at 1.80", "size_of_the_adatom's_moment_muB": 2.05}}}, "clean_surface": {"band_edges_on_a_Γ_centred_2x2_mesh_from_the_vacuum_eV": {"r²SCAN+rVV10": [-5.83, -2.68], "HSE06+D3(BJ)": [-6.3, -2.43]}, "the_same_at_the_k_points_of_the_adatom's_runs,_which_can_miss_the_edges": {"r²SCAN+rVV10": [-5.83, -2.68], "HSE06+D3(BJ)": [-6.3, -2.43]}}, "free_atom": {"moment_muB": {"r²SCAN+rVV10": 3.0, "rev-vdW-DF2": 3.0, "PBEsol": 3.0, "HSE06+D3(BJ)": 3.0}}, "notes_on_the_results": {"doubts": ["r²SCAN+rVV10 converged on a lower minimum than the one given, which the search's last paths don't include, so it may have missed a lower site.", "The search met a structure in which the atom has gone beneath the surface, or displaced or reacted with its atoms, and which is 0.43 eV lower in r²SCAN+rVV10. So any barriers are those of a metastable adatom, and the barrier to that structure, which wasn't calculated, may be lower.", "In r²SCAN+rVV10, rev-vdW-DF2, PBEsol and HSE06+D3(BJ) the spin differs between a site and its saddle. The barrier assumes that it changes freely, and a crossing of the two states elsewhere on the path could lie higher."]}, "run_times": ["r²SCAN+rVV10 relaxation of a clean slab (96 atoms): 56 s on 16 vCPUs (AMD EPYC).", "search for sites and paths on the learned potential PET-MAD-S v1.6.0 (97 atoms): 322 s on 8 vCPUs (AMD EPYC).", "r²SCAN+rVV10 single points that steer the search in the DFT code, 12 runs (97 atoms): 82 to 433 s each on 16 vCPUs (AMD EPYC, Intel Xeon, Intel Xeon 6975P-C, Intel Xeon Platinum 8375C).", "search for sites and paths on the learned potential PET-OMat-S v1.0.0, corrected to the DFT points so far, 8 runs (97 atoms): 438 to 1,470 s each on 8 vCPUs (AMD EPYC, Intel Xeon).", "r²SCAN+rVV10 points that settle a minimum, and its search for lower states, in the DFT code, 7 runs (97 atoms): 315 to 672 s each on 16 vCPUs (AMD EPYC, Intel Xeon, Intel Xeon 6975P-C).", "r²SCAN+rVV10 points that settle a saddle, and its search for lower states, in the DFT code, 4 runs (97 atoms): 837 to 886 s each on 16 vCPUs (Intel Xeon).", "search for sites and paths on the learned potential PET-OMat-S v1.0.0, corrected to the DFT points so far, 7 runs (97 atoms): 343 to 1,589 s each on 16 vCPUs (AMD EPYC, Intel Xeon).", "r²SCAN+rVV10 single point of a clean slab, with the search for lower states, in the DFT code (96 atoms): 42 s on 16 vCPUs (AMD EPYC).", "r²SCAN+rVV10 states of a free atom in the DFT code (1 atoms): 64 s on 8 vCPUs (AMD EPYC).", "r²SCAN+rVV10 single point of a clean slab, for its band edges, in the DFT code (96 atoms): 10 s on one H200.", "r²SCAN+rVV10 single points for the adatom's vibrations in the DFT code, 3 runs (97 atoms): 184 to 691 s each on 16 vCPUs (AMD EPYC, Intel Xeon).", "rev-vdW-DF2 relaxation of a clean slab, 2 runs (96 atoms): 24 to 69 s each on 16 vCPUs (AMD EPYC).", "rev-vdW-DF2 single point of a clean slab, with the search for lower states, in the DFT code (96 atoms): 47 s on 16 vCPUs (AMD EPYC).", "rev-vdW-DF2 states of a free atom in the DFT code (1 atoms): 44 s on 8 vCPUs (AMD EPYC).", "rev-vdW-DF2 points that settle a minimum, and its search for lower states, in the DFT code, 3 runs (97 atoms): 201 to 252 s each on 16 vCPUs (Intel Xeon, Intel Xeon 6975P-C).", "rev-vdW-DF2 points that settle a saddle, and its search for lower states, in the DFT code, 2 runs (97 atoms): 672 to 1,210 s each on 16 vCPUs (AMD EPYC, Intel Xeon).", "PBEsol relaxation of a clean slab, 2 runs (96 atoms): 17 to 50 s each on 16 vCPUs (AMD EPYC).", "PBEsol single point of a clean slab, with the search for lower states, in the DFT code (96 atoms): 44 s on 16 vCPUs (AMD EPYC).", "PBEsol states of a free atom in the DFT code (1 atoms): 22 s on 8 vCPUs (AMD EPYC).", "PBEsol points that settle a minimum, and its search for lower states, in the DFT code, 5 runs (97 atoms): 157 to 464 s each on 16 vCPUs (AMD EPYC 9755, Intel Xeon).", "PBEsol points that settle a saddle, and its search for lower states, in the DFT code, 6 runs (97 atoms): 255 to 411 s each on 16 vCPUs (AMD EPYC, Intel Xeon).", "PBEsol single points that steer the search in the DFT code, 5 runs (97 atoms): 73 to 151 s each on 16 vCPUs (AMD EPYC, AMD EPYC 9755, Intel Xeon).", "HSE06+D3(BJ) single point of a clean slab, with the search for lower states, in the DFT code (96 atoms): 28 s on one H100.", "HSE06+D3(BJ) states of a free atom in the DFT code (1 atoms): 63 s on 8 vCPUs (AMD EPYC).", "HSE06+D3(BJ) single point of a clean slab, for its band edges, in the DFT code (96 atoms): 8 s on one H100.", "HSE06+D3(BJ) single points, with the search for lower states, in the DFT code (97 atoms): 110 s on one H100."]}